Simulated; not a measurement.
{"formula": "PdPtZnGa", "space_group": "F-43m", "property": "plasma frequency and Fermi velocity", "method": {"name": "r²SCAN", "program": "The DFT code and BoltzTraP2 26.3.1", "known_error": "In our tests on 28 metals, its plasma frequencies missed the measured ones by 13% in the median and were mostly too high, most of all in the magnets Fe and FeSn, at 1.7 and 2.6 times the measured."}, "notes": ["BoltzTraP2 interpolated the bands from 120 irreducible k-points. The sums over the Fermi surface are at 300 K, without spin–orbit coupling. The plasma frequency is Drude's, unscreened. All electrons are taken to have one mean free path λ, which isn't calculated. Correlations that make electrons heavier are left out."], "values": {"plasma_frequency_eV": 7.91, "rms_fermi_velocity_1e5_m_per_s": 9.74, "resistivity_times_mean_free_path_1e-16_ohm_m2": 7.88}, "structure": {"cell": {"a": 6.116}, "sites": [["Pd", "4a", 0, 0, 0], ["Pt", "4b", 0.5, 0.5, 0.5], ["Zn", "4c", 0.25, 0.25, 0.25], ["Ga", "4d", 0.75, 0.75, 0.75]], "relaxed_in": "r²SCAN", "starting_structure": "a calculated one from the Alexandria database"}, "ground_state": {"method": "r²SCAN", "program": "dft", "energy_above_hull_meV_per_atom": 47, "magnetic_order": "none"}, "notes_on_the_results": {"notes": ["On their own k-mesh, these sums have 0.36 states per eV and atom at the Fermi level."]}, "run_times": {"this_property": ["r²SCAN single point with band energies, 3 runs (4 atoms, 9×9×9 k-mesh): from 7 s (bands at 56 k-points) to 20 s (bands at 320 k-points) on 4 vCPUs (AMD EPYC), summing to 36 s.", "BoltzTraP2, band interpolation and Boltzmann transport, 2 runs (4 atoms, 3 bands): 9 s (56 irreducible k-points) and 10 s (120 irreducible k-points) on 4 vCPUs (AMD EPYC).", "Together these used 3.7 vCPU-minutes."]}}